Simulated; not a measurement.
{"formula": "Li2TlPS4", "space_group": "I-42m", "property": "relaxed structure and formation energy", "method": {"name": "r²SCAN", "program": "our DFT code", "known_error": "On compounds other than oxides and halides in our tests, it missed measured formation enthalpies by 0.06 eV per atom and volumes by 1.6% on average. Its competing phases and elements may have used any of our builds. Put on one zero, their energies agreed within 0.13 meV per atom in nine of ten, but about one magnetic run in fifty ended in another state."}, "notes": ["A learned potential took the relaxation's first steps, and DFT finished it. No distortion of lower symmetry was looked for, except any that an order of spins or orbitals brings, so the crystal may be unstable against one.", "The values with spin–orbit coupling rest on a further run, with no atom moved. All the others leave it out. In our tests on six compounds, our DFT code and VASP differed by 0.01 eV per atom on average in the coupling's effect on the formation energy.", "The hull is built from a list of measured and predicted phases of these elements, in the same method. Most of those were relaxed by a learned potential and then loosely by DFT, which in a few left the potential's cell as it was.", "Without spin–orbit coupling, which lowers free atoms of Tl, Pb, Bi and Po, the cohesive energy is too high.", "The formation energy is relative to bcc Li, hcp Tl, black P (measured enthalpies usually start from red P or else from white P, which lies higher) and orthorhombic S₈.", "Our list of phases has no other structure of this formula, so none was compared.", "The gap in r²SCAN is typically 20 to 30% too narrow, by our tests."], "structure": {"cell": {"a": 6.539, "c": 8.142}, "sites": [["Li", "4d", 0, 0.5, 0.25], ["Tl", "2a", 0, 0, 0], ["P", "2b", 0, 0, 0.5], ["S", "8i", 0.1825, 0.1825, 0.3564]], "relaxed_in": "r²SCAN", "before_relaxation": {"source": "a calculated one from the Alexandria database", "space_group": "I-42m", "cell": {"a": 6.556, "c": 8.252}, "sites": [["Li", "4d", 0, 0.5, 0.25], ["Tl", "2a", 0, 0, 0], ["P", "2b", 0, 0, 0.5], ["S", "8i", 0.1824, 0.1824, 0.3567]]}}, "values": {"formation_energy_eV_per_atom": -0.888, "energy_above_hull_meV_per_atom": 6, "cohesive_energy_eV_per_atom": 3.44, "band_gap_eV": 2.33, "gap_is_direct": false, "least_direct_gap_eV": 2.62, "density_g_per_cm3": 3.6, "volume_Å3_per_atom": 21.76, "magnetic_order": "none", "formation_energy_with_spin_orbit_eV_per_atom": -0.869, "band_gap_with_spin_orbit_eV": 2.33, "least_direct_gap_with_spin_orbit_eV": 2.6, "dimensions_of_bonding": 3, "is_polar": false, "nearest_neighbours_Å": {"P–S": 2.05, "Li–S": 2.55, "Tl–S": 3.16}, "neighbours": {"Li": "4 S at 2.55 Å [LiS₄, with angles of 97 and 140°]", "Tl": "8 S (4 at 3.16 and 4 at 3.36 Å) [TlS₈ triangular dodecahedron]", "P": "4 S at 2.05 Å", "S": "1 P at 2.05 Å, 2 Li at 2.55 Å and 2 Tl at 3.16 and 3.36 Å"}, "shortest_distances_of_other_pairs_Å": {"Li–Tl": 3.85}, "lowest_mixture_of_other_formulas": [{"formula": "Li3PS4", "space_group": "Pmn2_1", "share_of_atoms": 0.667, "formation_energy_eV_per_atom": -1.08, "structure_is_from": "OQMD"}, {"formula": "Tl3PS4", "space_group": "Pnma", "share_of_atoms": 0.333, "formation_energy_eV_per_atom": -0.524, "structure_is_from": "the Materials Project"}], "energy_above_that_mixture_meV_per_atom": 6}, "notes_on_the_results": {"notes": ["Through its 4 S, Li shares edges with 4 Tl, and corners with 4 Li (Li–S–Li 130°) and 4 P. Through its 8 S, Tl shares edges with 8 Li and 2 P, and corners with 8 Tl and 4 P. Through its 4 S, P shares edges with 2 Tl, and corners with 8 Li and 4 Tl.", "The relaxed crystal is itself among the listed phases, one from Alexandria.", "No moments survive from a start with parallel spins.", "The band gap is indirect, from the zone-boundary point k = (0.5, 0, 0.5) to the zone-boundary point k = (0, 0, 1). The least direct gap lies at a point near k = (0.16, 0, 1). Here k is in the reciprocal axes of the conventional cell."]}, "run_times": {"relaxation_and_ground_state": ["The learned potential PET-MAD, first guess at the structure, which DFT may not use (8 atoms): 11 s on 4 vCPUs (AMD EPYC).", "Our DFT code, r²SCAN single point, 2 runs (8 atoms): 4 s (45 k-points) and 9 s (75 k-points, spin-polarised) on 4 vCPUs (AMD EPYC).", "Our DFT code, r²SCAN relaxation, 2 runs (8 atoms): 11 s (75 k-points, 7 steps) and 12 s (6×6×6 k-mesh, 4 steps) on 4 vCPUs (AMD EPYC).", "Our DFT code, r²SCAN single point with band energies, 3 runs (8 atoms, 75 k-points): from 6 s (bands at 22 k-points) to 12 s (bands at 59 k-points) on 4 vCPUs (AMD EPYC), summing to 27 s.", "Our DFT code, r²SCAN+SOC single point with band energies (8 atoms, 45 k-points, bands at 11 k-points): 8 s on 4 vCPUs (AMD EPYC).", "Together these used 5.5 vCPU-minutes."]}}